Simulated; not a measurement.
{"formula": "Ga2O3", "space_group": "C2/m", "property": "a dopant's or impurity's charge states, levels and formation energy", "of": {"defect": "F on O's site", "site": ["O", "4i", 0.1642, 0, 0.6091]}, "series": ["Guests on O's site in Ga2O3 (C2/m)", "F on O's site in different crystals"], "results": {"r²SCAN": {"method": {"name": "r²SCAN supercell at one k-point, searched from several starting structures in PBEsol, corrected for its size, and set against HSE06's band edges, with the energies of the states that are stable or nearly so from a larger supercell of 160 atoms", "program": "VASP 6.6.1 for the supercells and the alignment of the band edges, and our DFT code for the host's permittivities, gap in HSE06 and competing phases, with our own scripts for the search, the relaxations and the size correction", "known_error": "As it's run here, 16 levels of single donors were 0.12 eV from measured ones on average, or 39% of their mean depth. It gave no value for 4 more, which may be the harder ones. The tests of the method as it's run here weren't blind: the calculation, and our rules for which values count, were refined after results on those cases had been seen, though nothing was fitted to them. With earlier builds and no larger supercell, a blind test missed our pass mark on 20 donors, whose depths were 0.15 eV from measured ones on average (75% of the mean depth). Formation energies were checked only for 8 interstitial 3d metals in Si, and were 0.43 eV (16%) from measured ones on average, and mostly too low.", "formation_energies": "They are VASP's, all lowered by 0.10 eV, which is our DFT code's difference from it on single points at a charge of +1, each with its own elements. That is because VASP's PAW files here are lighter."}, "values": {"host_band_gap_in_HSE06_eV": 4.2, "stable_charges": [1, 0], "transition_levels": [{"charges": "+1/0", "rests_on": "a hydrogen-like model with r²SCAN's band mass", "above_valence_band_eV": 4.17, "below_conduction_band_eV": 0.03, "kind": "shallow donor"}], "formation_energy_with_fermi_level_at_valence_band_top_eV": {"+1": -3.06, "0": 1.1}, "formation_energy_with_fermi_level_in_mid_gap_eV": -0.96, "growth_for_these_energies": {"favours_the_defect": "most", "chemical_potentials_from_elements_at_0_K_eV": {"F": -3.82, "O": -3.37}, "in_equilibrium_with": ["solid GaO from our own calculations", "solid GaF₃ from the Materials Project"]}}, "bader_charges": {"method": "Bader's partition of r²SCAN's density in our DFT code, on VASP's structures and spins, in units of e. They are usually much smaller than formal charges.", "by_the_cell's_charge": {"+1": {"guest": -0.79, "atom_that_it_replaces": -1.33, "nearest_neighbours": [{"element": "Ga", "count": 3, "mean_charge": 2.02, "in_the_perfect_crystal": 2.0}]}}}, "second_code": {"method": "Our DFT code repeated the stable states in r²SCAN as single points on VASP's structures and spins, with its own PAW files and its own energies of the elements. It then searched each for a lower electronic state, with the spin free and the atoms held. The structures, the band edges, any change in a larger supercell and any hydrogen-like estimate are taken from the first calculation, so those aren't checked.", "formation_energy_from_the_elements_in_mid_gap": {"VASP_eV": -1.32, "dft_eV": -1.42, "difference_as_percent": -7.8}, "search_by_charge": {"+1": "It found no state more than 0.05 eV lower."}}}, "HSE06": {"method": {"name": "HSE06 supercell at one k-point, with the atoms relaxed from where r²SCAN left them after a search in PBEsol, and corrected for its size, with r²SCAN's changes of energy in a larger supercell of 160 atoms", "program": "Our DFT code, after the semilocal runs in VASP 6.6.1, with our own scripts for the search, the relaxations and the size correction", "known_error": "As it's run here, 19 levels of single donors were 0.10 eV from measured ones on average, or 32% of their mean depth. It gave no value for 1 more, which may be the harder ones. The tests of the method as it's run here weren't blind: the calculation, and our rules for which values count, were refined after results on those cases had been seen, though nothing was fitted to them. With an earlier build of VASP, no larger supercell and the atoms held, a blind test missed our pass mark on 20 donors, whose depths were 0.13 eV from measured ones on average (59% of the mean depth)."}, "values": {"host_band_gap_eV": 4.21, "stable_charges": [1, 0], "transition_levels": [{"charges": "+1/0", "rests_on": "a hydrogen-like model with r²SCAN's band mass", "above_valence_band_eV": 4.17, "below_conduction_band_eV": 0.03, "kind": "shallow donor"}]}}, "DD-RSH-CAM": {"method": {"name": "DD-RSH-CAM supercell at one k-point, with the atoms relaxed from where r²SCAN left them after a search in PBEsol, and corrected for its size, with r²SCAN's changes of energy in a larger supercell of 160 atoms", "program": "Our DFT code, after the semilocal runs in VASP 6.6.1, with our own scripts for the search, the relaxations and the size correction", "known_error": "As it's run here, 20 levels of single donors were 0.15 eV from measured ones on average, or 50% of their mean depth, and mostly too deep. The tests of the method as it's run here weren't blind: the calculation, and our rules for which values count, were refined after results on those cases had been seen, though nothing was fitted to them. With an earlier build of VASP, no larger supercell and the atoms held, a blind test missed our pass mark on 17 donors, whose depths were 0.19 eV from measured ones on average (79% of the mean depth)."}, "values": {"host_band_gap_eV": 5.72, "stable_charges": [1, 0], "transition_levels": [{"charges": "+1/0", "rests_on": "a hydrogen-like model with r²SCAN's band mass", "above_valence_band_eV": 5.69, "below_conduction_band_eV": 0.03, "kind": "shallow donor"}]}}}, "agreement": "The functionals r²SCAN, HSE06 and DD-RSH-CAM agree that this defect can turn positive (a donor level), and that it is stable at a charge of +1 and 0. A level counts here however deep it is, and needn't dope the crystal. The one level that can be compared is (+1/0): r²SCAN, HSE06 and DD-RSH-CAM make it shallow by the same hydrogen-like model, and differ by under 1% of the gap. These results aren't independent: the hybrids start from r²SCAN's structures and spins, or from each other's, and try no other charge, and r²SCAN takes HSE06's band edges.", "formation_energy_from_the_elements_in_mid_gap": {"about": "The guest comes from its element at 0 K, and any atom that it replaces returns to its own, so no compound limits their chemical potentials. The Fermi level is in the middle of HSE06's gap, and each method has its own lowest charge there. The elements have r²SCAN's structures and magnetic orders in each method, but for weak moments and moves worth under 0.05 eV, and any change that r²SCAN found in a larger supercell is added in each. Unless it's noted otherwise, the r²SCAN and rev-vdW-DF2 values are VASP's, shifted by our DFT code's difference from it on single points in r²SCAN. The HSE06 value comes from the same code and supercells as its levels, with no dispersion forces. The rev-vdW-DF2 value comes from single points in VASP on r²SCAN's structures and spins, at each charge within 0.5 eV of the lowest in r²SCAN. HSE06's and rev-vdW-DF2's formation energies haven't been checked against measurements.", "r²SCAN": {"program": "VASP, shifted towards our DFT code", "charge": 1, "energy_eV": -1.42}, "HSE06": {"program": "our DFT code", "charge": 1, "energy_eV": -1.46, "by_charge_with_fermi_level_at_valence_band_top_eV": {"+1": -3.57}}, "rev-vdW-DF2": {"program": "VASP, shifted towards our DFT code", "charge": 1, "energy_eV": -1.26}, "agreement": {"on_the_sign": "they agree", "spread_eV": 0.2, "spread_as_percent_of_the_mean_size": 14}}, "explaining_quantities": {"about": "These are for the first supercell, and the charges that came out stable, except those whose energy is only an estimate. Each functional relaxes from the last one's structure, and stops once it's predicted to gain under 8 meV more (16 in r²SCAN, after its first step), so distances may be a few hundredths of an Å off its own minimum, or still the last one's. One k-point can split bonds that should be equal, by as much as 6% for a soft centre in a narrow gap, and so a splitting of that size doesn't show a real distortion. A guest's move off its site may be false too. Orbitals are Kohn–Sham ones at the supercell's one k-point, which misses the band edges, and count from that functional's own valence-band top with no correction for the cell's charge, so they aren't transition levels. The nearest atoms needn't all be bonded.", "host_band_edges_on_r²SCAN's_structure_with_the_mean_potentials_aligned": {"r²SCAN": {"valence_band_top_eV": 0.0, "conduction_band_bottom_eV": 3.0}, "HSE06": {"valence_band_top_eV": -0.86, "conduction_band_bottom_eV": 3.34}}, "host_static_permittivity_in_r²SCAN_principal_values": [10.1, 10.5, 12.4], "r²SCAN": {"moments_and_shares": "within VASP's atomic spheres", "nearest_atoms_of_the_replaced_atom_Å": {"Ga": [1.84, 1.95, 1.95]}, "by_charge": {"+1": {"nearest_atoms_Å": {"Ga": [1.94, 2.15, 2.15]}, "guest_off_its_site_Å": 0.11, "largest_move_of_a_host_atom_Å": 0.21, "the_cell's_moment_μB": 0, "highest_filled_orbital": {"eV": -0.06, "percent_on_the_guest": 0}, "lowest_empty_orbital": {"eV": 3.76, "percent_on_the_guest": 1}}}}, "HSE06": {"moments_and_shares": "Hirshfeld's and Voronoi's, in our DFT code", "nearest_atoms_of_the_replaced_atom_Å": {"Ga": [1.83, 1.94, 1.94]}, "by_charge": {"+1": {"nearest_atoms_Å": {"Ga": [1.94, 2.17, 2.17]}, "guest_off_its_site_Å": 0.11, "largest_move_of_a_host_atom_Å": 0.22, "the_cell's_moment_μB": 0, "highest_filled_orbital": {"eV": -0.07, "percent_on_the_guest": 0}, "lowest_empty_orbital": {"eV": 4.99, "percent_on_the_guest": 2}}}}, "DD-RSH-CAM": {"moments_and_shares": "Hirshfeld's and Voronoi's, in our DFT code", "nearest_atoms_of_the_replaced_atom_Å": {"Ga": [1.83, 1.94, 1.94]}, "by_charge": {"+1": {"nearest_atoms_Å": {"Ga": [1.93, 2.16, 2.16]}, "guest_off_its_site_Å": 0.12, "largest_move_of_a_host_atom_Å": 0.22, "the_cell's_moment_μB": 0, "highest_filled_orbital": {"eV": -0.07, "percent_on_the_guest": 0}, "lowest_empty_orbital": {"eV": 6.53, "percent_on_the_guest": 2}}}}}, "structure": {"host": {"relaxed_in": "r²SCAN", "relaxed_by": "our DFT code", "cell": {"a": 12.256, "b": 3.04, "c": 5.809, "beta": 103.81}, "sites": [["Ga", "4i", 0.0905, 0, 0.2948], ["Ga", "4i", 0.3413, 0, 0.1856], ["O", "4i", 0.1642, 0, 0.6091], ["O", "4i", 0.1733, 0, 0.0635], ["O", "4i", 0.4963, 0, 0.7562]], "starting_structure": "a measured one from the Crystallography Open Database"}, "defect_in_r²SCAN": {"supercell_vectors_Å": [[7.517, 1.52, -5.638], [-6.128, 7.599, -0.002], [4.74, 7.599, 5.643]], "the_16_nearest_atoms_from_the_guest_by_charge_Å": {"+1": [["Ga", -0.52, 0.0, -1.87], ["Ga", -0.37, 1.62, 1.37], ["Ga", -0.37, -1.62, 1.37], ["O", -0.51, 0.0, 2.59], ["O", -2.21, -1.51, 0.91], ["O", -2.22, 1.51, 0.9], ["O", -1.45, 1.54, -1.93], ["O", -1.45, -1.54, -1.93], ["O", 1.53, -1.5, 1.92], ["O", 1.53, 1.5, 1.92], ["O", 0.03, 3.03, 0.12], ["O", 0.02, -3.04, 0.12], ["O", 2.4, 1.51, -1.12], ["O", 2.4, -1.51, -1.12], ["O", 0.91, 0.0, -3.0], ["Ga", -3.24, 0.0, 0.64]]}}}, "notes": {"on all the methods": ["Charges from +1 to −1 were calculated, in a supercell of 80 atoms whose images lie 9.5 Å apart. There, at one mean-value k-point, away from Γ, VASP relaxed 40 defect structures with PBEsol, and then, with r²SCAN, the best at each charge that the defect held. A relaxation stops, often at its first step in the second functional, once it is predicted to gain under 4 meV more in the first or 8 meV in the second (16 after its first step), and that gain is counted. One that runs out of steps may have up to 50 meV left. The size correction (after Kumagai and Oba) uses a static permittivity of 10.1 to 12.5 by axis. Of the structures in PBEsol, 4 began from random distortions on the reported site, at a charge of +1. Where PBEsol left other forms near the best there, the lowest few were relaxed in r²SCAN too. Last, one in PBEsol began from the best structure of a nearby charge. That stage found no clearly lower state that is counted. Each of three sites of O had its own search through the charges. The numbers here are for the site O1, on which the defect costs least in r²SCAN, to within 0.05 eV, at a charge of +1.", "At a charge of −1 the extra electrons spread widely from each of the search's usual starting structures that settled in PBEsol, whose conduction band lies too low. So four distorted starting structures were relaxed again at a k-point where that band lies 1.18 eV higher. The lowest structure that kept those electrons localised was relaxed in r²SCAN at the usual k-point, and kept them there too.", "The levels on the other sites are only for information, and are from r²SCAN's energies in the first supercell, counted from HSE06's valence-band top. On O2 it costs 0.21 eV more in mid-gap, and has (+1/0) shallow, about 0.03 eV from the conduction-band bottom by a hydrogen-like model. On O3 it costs 0.39 eV more in mid-gap, and has (+1/0) shallow, about 0.03 eV from the conduction-band bottom by a hydrogen-like model.", "Only the nearest neighbours are listed, so longer bonds may be left out.", "An element's sites are numbered in the order in which the structure lists them.", "Every value leaves out spin–orbit coupling, which in r²SCAN hardly changes the host's gap.", "The host was relaxed with its symmetry kept. On a coarser k-mesh that both codes took, VASP's gap with the supercell's PAW files differs from our DFT code's in HSE06 by −0.022 eV (−0.5%), and in DD-RSH-CAM by −0.020 eV (−0.4%).", "DD-RSH-CAM's share of exact exchange comes from the electronic permittivity in r²SCAN, and wasn't made self-consistent. Fitted to the screening in the random-phase approximation on r²SCAN's bands, its inverse range is 1.48 Å⁻¹.", "The search can still miss a lower structure. In 91 settled defects of a random sample, twelve further random starting structures at each charge that they held lowered the least energy at some Fermi level by over 0.1 eV in 11, in r²SCAN's first supercell. The median of those falls was 0.4 eV (17% of the gap), and the largest 1.9 eV. Counting unstable charges too, 27 of 424 states fell by over 0.1 eV. This record's values include no such further random structures.", "To scale any error here, 0.1 eV is 2.4% of this crystal's gap in HSE06. The tests and other runs of ours that the methods' notes cite mostly used earlier builds of the programs."], "on r²SCAN": ["Aligned by the mean electrostatic potential, HSE06's valence-band top lies 0.86 eV below r²SCAN's, and its conduction-band bottom 0.34 eV above r²SCAN's, whose gap is 3.00 eV with the supercell's settings. Unless it is said below, a deep level stays put while those edges move, so its depth changes by that edge's shift.", "With r²SCAN, VASP also relaxed the states that are stable or nearly so in a larger supercell, of 160 atoms whose images lie 12.2 Å apart, and corrected them likewise. That changed their energies by 0.00 eV at +1. The results include those changes, while the structures are the first cell's. Any other charge takes the change of the nearest one that was repeated. Counting from the valence-band top, the first cell alone gave (+1/0) shallow, about 0.03 eV from the conduction-band bottom by a hydrogen-like model.", "The level (+1/0) is shallow: no deeper state of its electron was found by a search that began in PBEsol, and a hydrogen-like model with a calculated band mass of 0.26 free-electron masses binds it by roughly 0.03 eV.", "At a charge of +1, it has 3 Ga at 1.94 to 2.15 Å, where O had 3 Ga at 1.83 to 1.94 Å.", "With the Fermi level at the valence-band top, the formation energy is 6.66 eV at a charge of −1. By these runs that charge is never stable, and in a larger cell the defect may not keep it.", "F₂ and O₂ are taken as no richer than at 1000 K and 1 bar, and all else is at 0 K. With the Fermi level less than 3.06 eV above the valence-band top its energy is below zero, so it would form until it had pushed the Fermi level back.", "HSE06 often makes so wide a gap too narrow, by a few tenths of an eV or, in the widest, by over 2 eV, so levels may lie further from one edge or both than is given, and one just inside the true gap may be missed. The edges' error also passes into the formation energies of charged states, and of those with a shallow or localised carrier.", "The chemical potentials rest on energies at 0 K in r²SCAN, by our DFT code, of the elements, the host and any competing phases, each relaxed within its symmetry and searched for lower magnetic states in small cells. Those phases were picked from lists of known and predicted crystals by earlier calculations and learned potentials' estimates, so one may have been missed. Unmeasured cells that seem to be only the host with a little of the guest weren't counted.", "The potentials depend on a compound of which our lists have no measured structure. If it isn't really so stable, the defect would usually cost less."], "on HSE06": ["Our DFT code then relaxed the perfect cell and three of the defect's structures in HSE06, on the same lattice. The perfect cell's atoms moved by up to 0.02 Å, which gained 0.04 eV, and the defect's structures were given the same moves beforehand. The valence-band top and the gap of 4.21 eV are HSE06's by our DFT code for the crystal's own cell, whose atoms were relaxed likewise, but on a k-mesh and with its symmetry kept. That widened the gap by 0.01 eV.", "At each structure's end our DFT code searched for a lower electronic state, with the net spin free. The atoms were held in that search, so it can miss a state that is lower only once they have moved. For the states that count it found none more than 0.03 eV lower.", "With r²SCAN, VASP also relaxed the states that are stable or nearly so in a larger supercell, of 160 atoms whose images lie 12.2 Å apart, and corrected them likewise. That changed their energies by 0.00 eV at +1. HSE06 wasn't run in that cell, and its energies at those charges are given the same changes. Any other charge takes the change of the nearest one that was repeated.", "As the Fermi level rises through the gap, the defect's charge goes from +1 to 0. (+1/0) is shallow: no deeper state of its electron was found, and a hydrogen-like model with a calculated band mass of 0.26 free-electron masses binds it by roughly 0.03 eV. No negative state was found to be stable in the gap.", "Counting from the valence-band top, the study from r²SCAN's energies, in HSE06's gap of 4.20 eV on r²SCAN's structure, has (+1/0) shallow, about 0.03 eV from the conduction-band bottom by a hydrogen-like model.", "At a charge of +1, it has 3 Ga at 1.94 to 2.17 Å, where O had 3 Ga at 1.83 to 1.94 Å.", "In HSE06 some of the charge is in a band at a charge of 0, so that state is left out.", "The defect's own relaxation in HSE06 gained 0.02 eV at +1 and 0.06 eV at −1.", "These further numbers aren't settled. A state at a charge of 0 isn't counted, since some of the charge is in a band. If it is counted, then by HSE06's own states, at +1, 0 and −1, (+1/0) lies 0.49 eV inside the conduction band. The energy of so spread an electron depends on the cell. At its one k-point, the perfect crystal's lowest empty level lies 0.87 eV above the conduction-band bottom, and the electron gains up to 0.16 eV by exchange with itself.", "A shallow level's depth isn't the hybrid's own, since the model takes the mass and permittivity that the study in r²SCAN used. HSE06 often makes so wide a gap too narrow, by a few tenths of an eV or, in the widest, by over 2 eV, so levels may lie further from one edge or both than is given, and one just inside the true gap may be missed."], "on DD-RSH-CAM": ["Our DFT code then relaxed the perfect cell and three of the defect's structures in DD-RSH-CAM, on the same lattice. The perfect cell's atoms moved by up to 0.06 Å, which gained 0.19 eV, and the defect's structures were given the same moves beforehand. The valence-band top and the gap of 5.72 eV are DD-RSH-CAM's by our DFT code for the crystal's own cell, whose atoms were relaxed likewise, but on a k-mesh and with its symmetry kept. That widened the gap by 0.04 eV. DD-RSH-CAM's share of exact exchange falls from 100% at short range to 26% at long range, which is the inverse of the crystal's electronic permittivity, and is half way between at 0.3 Å.", "At each structure's end our DFT code searched for a lower electronic state, with the net spin free. The atoms were held in that search, so it can miss a state that is lower only once they have moved. For the states that count it found none more than 0.03 eV lower.", "With r²SCAN, VASP also relaxed the states that are stable or nearly so in a larger supercell, of 160 atoms whose images lie 12.2 Å apart, and corrected them likewise. That changed their energies by 0.00 eV at +1. DD-RSH-CAM wasn't run in that cell, and its energies at those charges are given the same changes. Any other charge takes the change of the nearest one that was repeated.", "As the Fermi level rises through the gap, the defect's charge goes from +1 to 0. (+1/0) is shallow: no deeper state of its electron was found, and a hydrogen-like model with a calculated band mass of 0.26 free-electron masses binds it by roughly 0.03 eV. No negative state was found to be stable in the gap (though the crossing (+1/−1) lies only 0.41 eV inside the conduction band).", "Counting from the valence-band top, the study from r²SCAN's energies, in HSE06's gap of 4.2 eV, has (+1/0) shallow, about 0.03 eV from the conduction-band bottom by a hydrogen-like model.", "At a charge of +1, it has 3 Ga at 1.93 to 2.16 Å, where O had 3 Ga at 1.83 to 1.93 Å.", "In DD-RSH-CAM some of the charge is in a band at a charge of 0, so that state is left out.", "The defect's own relaxation in DD-RSH-CAM gained 0.03 eV at +1 and 0.15 eV at −1.", "These further numbers aren't settled. A state at a charge of 0 isn't counted, since some of the charge is in a band. If it is counted, then by DD-RSH-CAM's own states, at +1, 0 and −1, (+1/0) lies 0.16 eV inside the conduction band. The energy of so spread an electron depends on the cell. At its one k-point, the perfect crystal's lowest empty level lies 0.91 eV above the conduction-band bottom, and the electron gains up to 0.50 eV by exchange with itself.", "A shallow level's depth isn't the hybrid's own, since the model takes the mass and permittivity that the study in r²SCAN used. In our tests on oxides of Zn, Cd or main-group metals, DD-RSH-CAM's gap was usually wider than the measured one, in nine of them by 0.7 eV on average. So this gap may be too wide, and levels may lie nearer one edge or both than is given."]}, "run_times": ["HSE06 single point, with a search for lower states, in our DFT code (80 atoms): 13 s on one H100.", "HSE06 relaxation, with a search for lower states, in our DFT code (80 atoms): 15 s on one H100.", "HSE06 band edges of the host in our DFT code (10 atoms): 18 s on 16 vCPUs (AMD EPYC).", "HSE06 relaxation of the host's own cell in our DFT code (10 atoms): 97 s on 8 vCPUs (Intel Xeon).", "HSE06 band edges of the host in our DFT code (10 atoms): 29 s on 8 vCPUs (AMD EPYC).", "HSE06 relaxation, with a search for lower states, in our DFT code, 3 runs (80 atoms): 14 to 16 s each on one H200.", "DD-RSH-CAM single point, with a search for lower states, in our DFT code (80 atoms): 28 s on one H100.", "DD-RSH-CAM relaxation, with a search for lower states, in our DFT code, 2 runs (80 atoms): 19 to 27 s each on one H200.", "DD-RSH-CAM band edges of the host in our DFT code (10 atoms): 24 s on 16 vCPUs (AMD EPYC).", "DD-RSH-CAM relaxation of the host's own cell in our DFT code (10 atoms): 240 s on 8 vCPUs (Intel Xeon).", "DD-RSH-CAM band edges of the host in our DFT code (10 atoms): 210 s on 8 vCPUs (Intel Xeon).", "DD-RSH-CAM relaxation, with a search for lower states, in our DFT code, 2 runs (80 atoms): 28 to 32 s each on one H100.", "HSE06 single point of a reference in our DFT code, 2 runs (2 atoms): 5 to 10 s each on 8 vCPUs (AMD EPYC).", "r²SCAN single point, with a search for lower states, in our DFT code, 2 runs (80 atoms): 54 to 56 s each on 8 vCPUs (AMD EPYC).", "r²SCAN single point of a reference in our DFT code, 2 runs (2 atoms): 5 to 12 s each on 8 vCPUs (AMD EPYC)."]}